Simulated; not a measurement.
{"formula": "VMoP2", "space_group": "Imm2", "property": "relaxed structure and formation energy", "method": {"name": "r²SCAN", "program": "dft", "known_error": "On compounds other than oxides and halides in our tests, it missed measured formation enthalpies by 0.06 eV per atom and volumes by 1.6% on average. Its competing phases and elements may have used any of our builds. Put on one zero, their energies agreed within 0.13 meV per atom in nine of ten, but about one magnetic run in fifty ended in another state."}, "notes": ["A learned potential took the relaxation's first steps, and DFT finished it. No distortion of lower symmetry was looked for, except any that an order of spins or orbitals brings, so the crystal may be unstable against one.", "The hull is built from a list of measured and predicted phases of these elements, in the same method. Most of those were relaxed by a learned potential and then loosely by DFT, which in a few left the potential's cell as it was.", "In our tests the cohesive energies of 22 transition metals missed by 0.4 eV per atom on average, and a compound carries its elements' errors in proportion.", "The states at the Fermi level are averaged over about 0.1 eV.", "A label such as P1 counts that element's sites, in the structure's order.", "The formation energy is relative to bcc V, bcc Mo and black P (measured enthalpies usually start from red P or else from white P, which lies higher)."], "values": {"formation_energy_eV_per_atom": -0.794, "energy_above_hull_meV_per_atom": 22, "cohesive_energy_eV_per_atom": 5.06, "band_gap_eV": 0.0, "states_at_fermi_level_per_eV_per_atom": 0.5, "unenhanced_sommerfeld_coefficient_mJ_per_K2_per_mol_of_atoms": 1.18, "density_g_per_cm3": 6.28, "volume_Å3_per_atom": 13.82, "magnetic_order": "none", "dimensions_of_bonding": 3, "is_polar": true, "nearest_neighbours_Å": {"V–P": 2.4, "Mo–P": 2.44}, "neighbours": {"V": "6 P at 2.40 Å, 4 Mo (2 at 3.14 and 2 at 3.17 Å) and 4 V (2 at 3.18 and 2 at 3.20 Å) [VP₆ trigonal prism]", "Mo": "6 P (4 at 2.44 and 2 at 2.46 Å), 4 V (2 at 3.14 and 2 at 3.17 Å) and 4 Mo (2 at 3.18 and 2 at 3.20 Å) [MoP₆ trigonal prism]", "P1": "4 V at 2.40 Å and 2 Mo at 2.46 Å", "P2": "2 V at 2.40 Å and 4 Mo at 2.44 Å"}, "lowest_mixture_of_other_formulas": [{"formula": "VMo2P3", "space_group": "P6_3/mmc", "share_of_atoms": 0.75, "formation_energy_eV_per_atom": -0.78, "structure_is_from": "our own calculations"}, {"formula": "VP", "space_group": "P6_3/mmc", "share_of_atoms": 0.25, "formation_energy_eV_per_atom": -0.918, "structure_is_from": "the Materials Project"}], "energy_above_that_mixture_meV_per_atom": 20}, "structure": {"cell": {"a": 3.179, "b": 3.196, "c": 10.879}, "sites": [["V", "2a", 0, 0, 0], ["Mo", "2b", 0, 0.5, 0.248], ["P", "2a", 0, 0, 0.5759], ["P", "2b", 0, 0.5, 0.835]], "relaxed_in": "r²SCAN", "before_relaxation": {"source": "a calculated one, made by putting other elements into a structure from the Materials Project or the Crystallography Open Database and relaxing it with the learned potential PET-OMat", "space_group": "Imm2", "cell": {"a": 3.181, "b": 3.204, "c": 10.904}, "sites": [["V", "2a", 0, 0, 0], ["Mo", "2b", 0, 0.5, 0.249], ["P", "2a", 0, 0, 0.5766], ["P", "2b", 0, 0.5, 0.8367]]}}, "notes_on_the_results": {"notes": ["Through its 6 P, V shares faces with 2 V, edges with 2 V and 4 Mo, and corners with 4 V (V–P–V 140°) and 8 Mo. Through its 6 P, Mo shares faces with 2 Mo, edges with 4 V and 2 Mo, and corners with 8 V and 4 Mo (Mo–P–Mo 134°).", "The crystal lies 22 meV per atom above another structure of this formula, one from our own calculations in space group P6_3/mmc. That structure has a formation energy of −0.816 eV per atom and 13.8 Å³ per atom, and is listed with 8 atoms in its primitive cell. On its own mesh of k-points, that structure's gap is zero in r²SCAN.", "No lower state came from starting with parallel or opposed spins."]}, "run_times": {"relaxation_and_ground_state": ["r²SCAN single point, 9 runs: from 4 s (4 atoms, 147 k-points, spin-polarised) to 39 s (8 atoms, 288 k-points, spin-polarised, light settings) on 4 vCPUs, summing to 2.8 min.", "r²SCAN relaxation (4 atoms, 768 k-points, 5 steps): 7 s on 16 vCPUs (Intel Xeon).", "r²SCAN relaxation (4 atoms, 3,969 k-points, 5 steps): 69 s on 4 vCPUs (AMD EPYC 7R32).", "r²SCAN single point with band energies (4 atoms, 768 k-points, bands at 633 k-points): 17 s on 4 vCPUs (Intel Xeon).", "Together these used 19 vCPU-minutes."]}}